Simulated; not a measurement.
{"formula": "Sc12Ni5In", "space_group": "Immm", "property": "relaxed structure and formation energy", "method": {"name": "r²SCAN", "program": "dft", "known_error": "On alloys and other crystals with few anions or none in our tests, it missed measured formation enthalpies by 0.05 eV per atom and volumes by 1.5% on average. Its competing phases and elements may have used any of our builds. Put on one zero, their energies agreed within 0.13 meV per atom in nine of ten, but about one magnetic run in fifty ended in another state."}, "notes": ["A learned potential took the relaxation's first steps, and DFT finished it. No distortion of lower symmetry was looked for, except any that an order of spins or orbitals brings, so the crystal may be unstable against one.", "The hull is built from a list of measured and predicted phases of these elements, in the same method. Most of those were relaxed by a learned potential and then loosely by DFT, which in a few left the potential's cell as it was.", "In our tests the cohesive energies of 22 transition metals missed by 0.4 eV per atom on average, and a compound carries its elements' errors in proportion.", "The states at the Fermi level are averaged over about 0.1 eV.", "A label such as Sc1 counts that element's sites, in the structure's order.", "The formation energy is relative to hcp Sc (ferromagnetic in r²SCAN, unlike the real metal; the moments lower that metal by about 40 meV per Sc atom), ferromagnetic fcc Ni and tetragonal In.", "Our list of phases has no other structure of this formula, so none was compared."], "values": {"formation_energy_eV_per_atom": -0.371, "energy_above_hull_meV_per_atom": 0, "cohesive_energy_eV_per_atom": 4.48, "band_gap_eV": 0.0, "states_at_fermi_level_per_eV_per_atom": 0.93, "unenhanced_sommerfeld_coefficient_mJ_per_K2_per_mol_of_atoms": 2.19, "density_g_per_cm3": 4.44, "volume_Å3_per_atom": 19.69, "magnetic_order": "none", "dimensions_of_bonding": 3, "is_polar": false, "nearest_neighbours_Å": {"Ni–Ni": 2.33, "Sc–Ni": 2.48, "Sc–In": 3.09}, "neighbours": {"Sc1": "3 Ni (1 at 2.48, 1 at 2.66 and 1 at 3.03 Å, the nearest two 75° apart), 1 In at 3.10 Å and 9 Sc at 3.22 to 3.43 Å", "Sc2": "3 Ni (1 at 2.52 and 2 at 2.70 Å), 1 In at 3.09 Å and 10 Sc at 3.22 to 3.48 Å", "Sc3": "4 Ni (2 at 2.73, 1 at 2.92 and 1 at 2.97 Å), 9 Sc at 3.22 to 3.39 Å and 1 In at 3.36 Å", "Ni1": "8 Sc (4 at 2.66 and 4 at 2.97 Å)", "Ni2": "8 Sc (2 at 2.48, 4 at 2.70 and 2 at 2.92 Å) and 1 Ni at 2.53 Å", "Ni3": "1 Ni at 2.33 Å and 8 Sc (2 at 2.52, 4 at 2.73 and 2 at 3.03 Å)", "In": "12 Sc (4 at 3.09, 4 at 3.10 and 4 at 3.36 Å) [icosahedron]"}, "lowest_mixture_of_other_formulas": [{"formula": "Sc13Ni6In", "space_group": "R-3m", "share_of_atoms": 0.833, "formation_energy_eV_per_atom": -0.38, "structure_is_by_analogy": true}, {"formula": "Sc3Ni", "space_group": "Pnma", "share_of_atoms": 0.111, "formation_energy_eV_per_atom": -0.257, "structure_is_by_analogy": true}, {"formula": "Sc3In", "space_group": "P6_3/mmc", "share_of_atoms": 0.056, "formation_energy_eV_per_atom": -0.382, "structure_is_from": "the Materials Project"}], "energy_above_that_mixture_meV_per_atom": -5}, "structure": {"cell": {"a": 8.739, "b": 8.793, "c": 9.226}, "sites": [["Sc", "8l", 0, 0.1953, 0.2204], ["Sc", "8m", 0.301, 0, 0.3235], ["Sc", "8n", 0.2852, 0.1832, 0], ["Ni", "2a", 0, 0, 0], ["Ni", "4g", 0, 0.356, 0], ["Ni", "4j", 0.5, 0, 0.1263], ["In", "2c", 0.5, 0.5, 0]], "relaxed_in": "r²SCAN", "before_relaxation": {"source": "a calculated one from the Alexandria database", "space_group": "Immm", "cell": {"a": 8.772, "b": 8.783, "c": 9.292}, "sites": [["Sc", "8l", 0, 0.195, 0.2229], ["Sc", "8m", 0.2999, 0, 0.3225], ["Sc", "8n", 0.283, 0.183, 0], ["Ni", "2a", 0, 0, 0], ["Ni", "4g", 0, 0.3554, 0], ["Ni", "4j", 0.5, 0, 0.1268], ["In", "2c", 0.5, 0.5, 0]]}}, "notes_on_the_results": {"notes": ["The relaxed crystal is itself among the listed phases, one from Alexandria.", "No lower state came from starting with parallel or opposed spins. The relaxation ended with a net 0.09 μB in its cell of 18 atoms, which counts as only a trace, so the final run had no spin."]}, "run_times": {"relaxation_and_ground_state": ["The learned potential PET-OMat, first guess at the structure, which DFT may not use (18 atoms): 35 s on 4 vCPUs (AMD EPYC).", "r²SCAN single point, 2 runs (18 atoms): 23 s (96 k-points, light settings) and 35 s (3×3×3 k-mesh, spin-polarised) on 4 vCPUs (AMD EPYC).", "r²SCAN single point, 12 runs (18 atoms): from 13 s to 96 s (both of those: 96 k-points, spin-polarised, light settings) on 16 vCPUs (AMD EPYC), summing to 5.9 min.", "r²SCAN relaxation, 2 runs (18 atoms, 108 k-points, spin-polarised, 5 steps): 53 to 60 s each on 16 vCPUs (AMD EPYC).", "r²SCAN single point with band energies (18 atoms, 5×5×5 k-mesh, bands at 102 k-points): 22 s on 16 vCPUs (AMD EPYC).", "Together these used 2.3 vCPU-hours."]}}